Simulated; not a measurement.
{"film": "amorphous In–Zn oxide (In:Zn = 1:2)", "defect": "one added H", "method": "Plane-wave PAW DFT in VASP 6.6.1, with the potentials In_d, Ga_d_GW, Zn, O and H, at 450 eV, in a periodic amorphous cell of about 72 metal atoms, made self-consistent at the one k-point (¼, ¼, ¼). Each run begins with a rough one in PBEsol, which in a charged cell gives a BRMIX warning, as it starts from neutral atoms. Every run is a single point at a structure that r²SCAN relaxed in our DFT code, in a cell that a learned potential had quenched. A defect's structure is a minimum from a search about one site. It needn't be the lowest there, nor its charge the stable one. The cell has one defect for about 100 O, and a uniform background cancels any charge. Its O are matched to the perfect film's by the least movement, which also names any vacant site, and a distance from the defect is from the nearest of that site and its H. The O K edge is the absorption of X-rays by one O's 1s electron, in the dipole approximation, as the mean of three polarisations. The cell is made self-consistent, without spin, with a whole 1s electron or half of one taken from that O and from the cell, in the meta-GGA r²SCAN or LAK. With that density held, the empty levels are found at four special k-points. A line's energy is its level, plus the cost in total energy of the whole hole in the same functional, plus one constant for each method, which puts crystalline ZnO's highest peak at 537.6 eV, the median of seven published spectra, which span 1.1 eV. Lines are Gaussians, 1 eV wide at half height, and there are no vibrations or excitations of a second electron. Everything is for 528 to 548 eV. The edge is where the cross-section first reaches 0.25 Mb, the mean energy is weighted by it, and a peak is a maximum that stands out by 3% of the highest. An initial-state shift is the depth of r²SCAN's 1s level with no hole, less the mean in the perfect cell. For that, the levels of the half of the atoms that lie furthest from the defect are aligned with the perfect cell's. The O is the hydroxyl's, or at a vacancy the one within 4 Å whose level the vacancy changes most, up or down. It's compared with the O at the same site of the perfect film. A film's spectrum would be the mean over all its O. The initial-state shifts aren't corrected for the charged defect's periodic images or background. In, Ga and Zn count as bonded to O within 2.65, 2.35 and 2.5 Å, and to H within 2.45, 2.2 and 2.25, and H to O within 1.3.", "film's_making": "The film is modelled by 7 cubic, periodic and stoichiometric cells of 156 atoms, with no surface and no hydrogen of their own. A learned potential cooled each from a melt, at 10 K/ps from 1,900 to 700 K, at no pressure. 1 more of this film's cells was dropped for beginning to crystallise. r²SCAN relaxed the cells to zero pressure, though a cube keeps a shear stress of about 1 GPa, and aged them: it put a vacancy (neutral, and +2) or a proton at each O, or a hydride beside each metal atom, relaxed, undid that and relaxed again, and kept any form that was over 0.04 eV lower with no O–O or metal–metal bond. A wider search can still find lower ones. A sputtered or ALD film isn't made so, and its structure may differ.", "known_errors": "At three sites in r²SCAN with a whole hole, a 3×3×3 mesh in place of the four k-points changed the cross-section by 1% on average, and moved the edge and peaks by at most 0.1 eV, though a faint peak can come or go. No larger cell was tried, and no second code has repeated a spectrum.", "lab_check": "Six measured peaks of crystalline β-Ga₂O₃, In₂O₃ and Mg(OH)₂ were compared with our nearest ones. On the scale that we had fixed beforehand, from the highest peaks of ZnO and MgO, r²SCAN's with a whole hole were 1.0 eV off on average, or 30% of the peaks' spacing, which misses our bar of 15%. That matched different peaks of MgO, so after seeing the spectra we set the scale here on ZnO alone. On it the miss is 0.5 eV (15%) with a whole hole in either functional, which is no fresh test. Half a hole does as well on the oxides, but gives no separate first peak in the hydroxide. The heights weren't checked, and we found no measured spectrum of a film like these or of a defect.", "series": "O K edges: added H atoms in amorphous In–Zn oxide (In:Zn = 1:2)", "cell": {"name": "cell 5, site 127", "atoms_with_no_defect": "In24 Zn48 O84", "side_Å": 12.48, "film's_density_g/cm³": 6.17}, "charge": "+1", "hydrogen_is": "a hydroxyl", "atoms_within_4_Å_of_the_defect_or_described_below,_by_their_numbers_in_this_cell,_xyz_in_Å": "H 156: 0.00 0.00 0.00; O 91: -0.13 -0.88 -0.39; O 123: 0.24 2.26 -0.30; Zn 66: 2.00 1.25 -0.30; Zn 67: -2.03 -1.24 0.27; O 127: -2.02 0.49 1.29; Zn 64: 0.23 -0.63 -2.38; Zn 69: -0.89 2.12 1.30; In 14: 0.78 -2.57 0.81; O 131: 2.02 0.28 -2.00; Zn 61: 1.07 0.35 2.70; O 95: 2.65 0.70 1.43; O 107: 0.89 -1.57 2.71; O 82: 2.74 -1.92 0.13; O 93: -1.42 -2.92 1.01; Zn 28: -3.29 1.31 0.01; O 130: -3.45 -0.55 -0.84; O 152: 0.30 2.11 2.90; In 6: -0.85 2.89 -2.14; O 100: -1.35 -2.16 -2.69; O 142: -1.01 0.46 -3.54; Zn 68: 2.82 -1.62 -1.79; O 94: -2.75 2.21 -1.67; O 129: 1.36 -2.20 -2.97", "about_this_form": ["A wider search in r²SCAN has since found a lower form at this site and charge."], "O": "atom 91", "is": "a hydroxyl's O", "neighbours_(and_how_many_O_each_metal_has)": "Zn at 2.03 Å (5 O), Zn at 2.05 Å (4 O), In at 2.26 Å (6 O); H at 0.969 Å", "from_the_defect_Å": 0.97, "in_the_perfect_film": "Zn at 1.97 Å (4 O), Zn at 1.99 Å (5 O), Zn at 2.11 Å (4 O), In at 2.15 Å (6 O)", "moved_from_there_Å": 0.26, "initial-state_shift_in_r²SCAN_eV": 1.08, "of_which_the_change_from_the_perfect_film_eV": 1.41, "absorption_in_the_perfect_film": {"cross-section_in_Mb_at_every_0.5_eV_from_528_eV": {"r²SCAN, whole hole": "0.00 0.00 0.00 0.00 0.01 0.04 0.10 0.18 0.27 0.38 0.56 0.78 0.88 0.96 0.95 0.76 0.70 0.84 0.95 0.93 0.90 0.87 0.78 0.66 0.56 0.48 0.41 0.37 0.35 0.36 0.36 0.35 0.35 0.35 0.32 0.29 0.30 0.33 0.35 0.35 0.36", "r²SCAN, half a hole": "0.00 0.00 0.00 0.01 0.04 0.10 0.16 0.22 0.28 0.40 0.57 0.70 0.83 1.00 0.92 0.75 0.80 0.95 1.02 1.07 1.12 1.13 1.05 0.92 0.78 0.64 0.55 0.50 0.47 0.45 0.43 0.43 0.44 0.41 0.37 0.35 0.36 0.39 0.40 0.41 0.41", "LAK, whole hole": "0.00 0.00 0.00 0.00 0.01 0.04 0.11 0.19 0.27 0.38 0.56 0.77 0.89 0.97 0.91 0.71 0.68 0.83 0.93 0.88 0.85 0.82 0.75 0.63 0.53 0.46 0.40 0.35 0.33 0.35 0.35 0.34 0.34 0.34 0.31 0.29 0.29 0.32 0.34 0.35 0.35"}, "peaks_in_eV_(and_Mb)": {"r²SCAN, whole hole": "534.7 (0.98), 537.1 (0.95)", "r²SCAN, half a hole": "534.6 (1.01), 538.3 (1.14)", "LAK, whole hole": "534.6 (0.98), 537.0 (0.93)"}, "edge_eV": {"r²SCAN, whole hole": 531.89, "r²SCAN, half a hole": 531.75, "LAK, whole hole": 531.87}, "mean_energy_eV": {"r²SCAN, whole hole": 538.45, "r²SCAN, half a hole": 538.68, "LAK, whole hole": 538.4}}, "absorption_with_the_defect": {"cross-section_in_Mb_at_every_0.5_eV_from_528_eV": {"r²SCAN, whole hole": "0.00 0.00 0.00 0.00 0.00 0.00 0.00 0.00 0.02 0.07 0.18 0.36 0.55 0.77 0.93 0.96 0.87 0.87 0.94 0.87 0.91 1.12 1.24 1.09 0.92 0.81 0.69 0.56 0.48 0.45 0.41 0.36 0.33 0.33 0.32 0.31 0.31 0.33 0.35 0.35 0.35", "r²SCAN, half a hole": "0.00 0.00 0.00 0.00 0.00 0.00 0.00 0.01 0.03 0.07 0.15 0.23 0.33 0.50 0.71 0.79 0.76 0.85 0.88 0.79 0.88 1.13 1.29 1.27 1.27 1.22 1.02 0.84 0.76 0.67 0.56 0.48 0.45 0.43 0.41 0.39 0.39 0.40 0.39 0.38 0.42", "LAK, whole hole": "0.00 0.00 0.00 0.00 0.00 0.00 0.00 0.00 0.02 0.07 0.19 0.38 0.58 0.77 0.91 0.94 0.88 0.87 0.95 0.90 0.87 1.03 1.19 1.09 0.89 0.78 0.67 0.56 0.47 0.44 0.41 0.37 0.33 0.32 0.31 0.31 0.31 0.32 0.34 0.35 0.34"}, "peaks_in_eV_(and_Mb)": {"r²SCAN, whole hole": "535.3 (0.97), 537.0 (0.94), 538.9 (1.24)", "r²SCAN, half a hole": "536.8 (0.90), 539.1 (1.30)", "LAK, whole hole": "535.4 (0.94), 537.1 (0.95), 539.1 (1.19)"}, "edge_eV": {"r²SCAN, whole hole": 533.22, "r²SCAN, half a hole": 533.61, "LAK, whole hole": 533.18}, "mean_energy_eV": {"r²SCAN, whole hole": 539.26, "r²SCAN, half a hole": 539.92, "LAK, whole hole": 539.22}}, "change_from_the_perfect_film_eV": {"edge": {"r²SCAN, whole hole": 1.33, "r²SCAN, half a hole": 1.86, "LAK, whole hole": 1.31}, "mean energy": {"r²SCAN, whole hole": 0.82, "r²SCAN, half a hole": 1.24, "LAK, whole hole": 0.82}}, "run_times": ["r²SCAN ground state, with core levels and field gradients, in VASP, 2 runs (156 to 157 atoms): 523 to 573 s each on 16 vCPUs (AMD EPYC).", "r²SCAN single point with a core hole, and its absorption at that density, in VASP, 2 runs (156 to 157 atoms): 1,592 to 2,228 s each on 16 vCPUs (AMD EPYC, Intel Xeon).", "r²SCAN single point with half a core hole, and its absorption at that density, in VASP, 2 runs (156 to 157 atoms): 2,266 to 2,335 s each on 16 vCPUs (AMD EPYC).", "LAK single point with a core hole, and its absorption at that density, in VASP, 2 runs (156 to 157 atoms): 1,487 to 2,486 s each on 16 vCPUs (Intel Xeon).", "LAK ground state, with core levels and field gradients, in VASP, 2 runs (156 to 157 atoms): 474 to 672 s each on 16 vCPUs (Intel Xeon)."]}